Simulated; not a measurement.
{"formula": "ErTmO2Se", "space_group": "P2_1/m", "property": "effective masses", "method": {"name": "r²SCAN without spin–orbit coupling or phonons, as the bare bands' conductivity masses, averaged over each edge's carriers at 300 K", "program": "Our DFT code and BoltzTraP2 26.3.1", "known_error": "We have no test with 4f electrons in the core, and in our tests against HSE06 with spin–orbit coupling, r²SCAN's mean masses were 8% off for the electrons of 12 semiconductors and 13% off for the holes of nine, which were mostly too light."}, "notes": ["A carrier's mass is the harmonic mean over directions.", "The distance to the next band is the least at one k-point, among the states within 0.1 eV of the edge.", "Real 4f levels, which are left out, can lie within the gap, and then take the place of a band edge.", "Coordinates of k are in the reciprocal axes of the conventional cell.", "The remaining notes are on the crystal's structure and ground state.", "Er and Tm are calculated as trivalent, with their 4f electrons held in the core, so those moments and levels are left out. Their PAW files are pslibrary's, regenerated with an added f projector that was set by agreement with VASP.", "Tm's empty 4f level may really lie below the conduction band, and narrow the gap.", "The gap in r²SCAN is usually too narrow, unless a real 4f level lies inside it."], "caution": "Some of these results are doubtful; see the notes after them.", "structure": {"cell": {"a": 6.342, "b": 3.935, "c": 7.428, "beta": 106.99}, "sites": [["Er", "2e", 0.1794, 0.25, 0.4237], ["Tm", "2e", 0.1755, 0.25, 0.9158], ["O", "2e", 0.9795, 0.25, 0.6234], ["O", "2e", 0.9873, 0.25, 0.1186], ["Se", "2e", 0.5449, 0.25, 0.26]], "relaxed_in": "r²SCAN", "starting_structure": "a calculated one from the Alexandria database"}, "values": {"electron_mass_mₑ": 0.76, "electron_masses_by_direction_mₑ": {"at 16° from c": 0.49, "along b": 0.93, "at 16° from the normal to the bc plane": 1.2}, "electron_density_of_states_mass_mₑ": 1.3, "effective_density_of_conduction_states_at_300_K_per_cm3": 3.7e+19, "conduction_bottom_at": "near k = (0.5, 0.45, −0.5)", "distance_to_the_next_conduction_band_eV": 0.0, "hole_mass_mₑ": 0.81, "hole_masses_by_direction_mₑ": {"along b": 0.31, "at 6° from the normal to the ab plane": 3.3, "at 6° from a": 7.0}, "hole_density_of_states_mass_mₑ": 2.6, "effective_density_of_valence_states_at_300_K_per_cm3": 1.1e+20, "valence_top_at": "near k = (0.23, 0, −0.17)", "distance_to_the_next_valence_band_eV": 0.1}, "ground_state": {"method": "r²SCAN", "program": "our DFT code", "energy_above_hull_meV_per_atom": 0, "magnetic_order_without_4f_moments": "none"}, "notes_on_the_results": {"notes": ["HSE06 puts the conduction bottom at zone-boundary point k = (0.5, 0, 0), so the electrons' masses may differ from these."]}, "run_times": {"this_property": ["Our DFT code, r²SCAN single point with band energies, 2 runs (10 atoms, 50 k-points): 8 s (bands at 1 k-point) and 21 s (bands at 84 k-points) on 4 vCPUs (Intel Xeon).", "Our DFT code, r²SCAN single point with band energies, 4 runs (10 atoms, 50 k-points): from 12 s (bands at 320 k-points) to 26 s (bands at 276 k-points) on 16 vCPUs (Intel Xeon), summing to 71 s.", "BoltzTraP2, band interpolation and Boltzmann transport (10 atoms, 5 bands, 574 irreducible k-points): 7 s on 4 vCPUs (AMD EPYC).", "Together these used 21 vCPU-minutes."]}}